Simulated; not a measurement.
{"formula": "Sr2Pt4AgGe3", "space_group": "P-4m2", "property": "relaxed structure and formation energy", "method": {"name": "r²SCAN", "program": "our DFT code", "known_error": "On alloys and other crystals with few anions or none in our tests, it missed measured formation enthalpies by 0.05 eV per atom and volumes by 1.5% on average. Its competing phases and elements may have used any of our builds. Put on one zero, their energies agreed within 0.13 meV per atom in nine of ten, but about one magnetic run in fifty ended in another state."}, "notes": ["A learned potential took the relaxation's first steps, and DFT finished it. No distortion of lower symmetry was looked for, except any that an order of spins or orbitals brings, so the crystal may be unstable against one.", "The values with spin–orbit coupling rest on a further run, with no atom moved. All the others leave it out. In our tests on six compounds, our DFT code and VASP differed by 0.01 eV per atom on average in the coupling's effect on the formation energy.", "The hull is built from a list of measured and predicted phases of these elements, in the same method. Most of those were relaxed by a learned potential and then loosely by DFT, which in a few left the potential's cell as it was.", "In our tests the cohesive energies of 22 transition metals missed by 0.4 eV per atom on average, and a compound carries its elements' errors in proportion.", "The states at the Fermi level are averaged over about 0.1 eV.", "A label such as Pt1 counts that element's sites, in the structure's order.", "The formation energy is relative to fcc Sr (ferromagnetic in r²SCAN, unlike the real metal; the moments lower that metal by about 8 meV per Sr atom), fcc Pt, fcc Ag and diamond Ge.", "Our list of phases has no other structure of this formula, so none was compared."], "values": {"formation_energy_eV_per_atom": -0.745, "energy_above_hull_meV_per_atom": 40, "cohesive_energy_eV_per_atom": 4.83, "band_gap_eV": 0.0, "states_at_fermi_level_per_eV_per_atom": 0.45, "unenhanced_sommerfeld_coefficient_mJ_per_K2_per_mol_of_atoms": 1.06, "density_g_per_cm3": 10.59, "volume_Å3_per_atom": 20.1, "magnetic_order": "none", "formation_energy_with_spin_orbit_eV_per_atom": -0.717, "band_gap_with_spin_orbit_eV": 0.0, "states_at_fermi_level_with_spin_orbit_per_eV_per_atom": 0.47, "dimensions_of_bonding": 3, "is_polar": false, "nearest_neighbours_Å": {"Pt–Ge": 2.44, "Pt–Ag": 2.66, "Sr–Pt": 3.3}, "neighbours": {"Sr": "8 Pt (4 at 3.30 and 4 at 3.41 Å), 2 Ag at 3.38 Å and 6 Ge (2 at 3.38 and 4 at 3.40 Å) [1 more Ge at 3.86 Å]", "Pt1 and Pt2": "4 Ge at 2.53 Å, 4 Pt at 3.12 Å and 4 Sr at 3.41 Å", "Pt3": "3 Ge (1 at 2.44 and 2 at 2.66 Å), 2 Ag at 2.66 Å and 4 Sr at 3.30 Å", "Ag": "4 Pt at 2.66 Å, 4 Ge at 3.12 Å and 4 Sr at 3.38 Å [distorted cuboctahedron]", "Ge1": "4 Pt at 2.66 Å, 4 Ag at 3.12 Å and 4 Sr at 3.38 Å [distorted cuboctahedron]", "Ge2": "5 Pt (1 at 2.44 and 4 at 2.53 Å) and 4 Sr at 3.40 Å [1 more Sr at 3.86 Å]"}, "shortest_distances_of_other_pairs_Å": {"Ge–Ge": 3.99}, "lowest_mixture_of_other_formulas": [{"formula": "SrPt2Ge2", "space_group": "P2_1/c", "share_of_atoms": 0.75, "formation_energy_eV_per_atom": -0.858, "structure_is_by_analogy": true}, {"formula": "SrPt2", "space_group": "Fd-3m", "share_of_atoms": 0.15, "formation_energy_eV_per_atom": -0.946, "structure_is_from": "the Materials Project"}, {"formula": "Ag", "share_of_atoms": 0.1}], "energy_above_that_mixture_meV_per_atom": 40}, "structure": {"cell": {"a": 4.409, "c": 10.337}, "sites": [["Sr", "2g", 0, 0.5, 0.2523], ["Pt", "1a", 0, 0, 0], ["Pt", "1b", 0.5, 0.5, 0], ["Pt", "2g", 0, 0.5, 0.6433], ["Ag", "1c", 0.5, 0.5, 0.5], ["Ge", "1d", 0, 0, 0.5], ["Ge", "2g", 0, 0.5, 0.8792]], "relaxed_in": "r²SCAN", "before_relaxation": {"source": "a calculated one from the Alexandria database", "space_group": "P-4m2", "cell": {"a": 4.453, "c": 10.427}, "sites": [["Sr", "2g", 0, 0.5, 0.2525], ["Pt", "1a", 0, 0, 0], ["Pt", "1b", 0.5, 0.5, 0], ["Pt", "2g", 0, 0.5, 0.6452], ["Ag", "1c", 0.5, 0.5, 0.5], ["Ge", "1d", 0, 0, 0.5], ["Ge", "2g", 0, 0.5, 0.8806]]}}, "notes_on_the_results": {"notes": ["No lower state came from starting with parallel or opposed spins."]}, "run_times": {"relaxation_and_ground_state": ["The learned potential PET-MAD, first guess at the structure, which DFT may not use (10 atoms): 12 s on 4 vCPUs (AMD EPYC).", "Our DFT code, r²SCAN single point, 9 runs (10 atoms): from 13 s (192 k-points, light settings) to 30 s (432 k-points) on 4 vCPUs (AMD EPYC), summing to 2.9 min.", "Our DFT code, r²SCAN single point, 3 runs (20 atoms, spin-polarised, light settings): from 20 s (98 k-points) to 42 s (128 k-points) on 16 vCPUs (AMD EPYC), summing to 88 s.", "Our DFT code, r²SCAN relaxation (10 atoms, 196 k-points, 5 steps): 13 s on 16 vCPUs (AMD EPYC).", "Our DFT code, r²SCAN single point with band energies (10 atoms, 256 k-points, bands at 115 k-points): 9 s on 16 vCPUs (AMD EPYC).", "Our DFT code, r²SCAN single point with density of states (10 atoms, 147 k-points, 1,176-point k-mesh for the density of states): 14 s on 16 vCPUs (AMD EPYC).", "Our DFT code, r²SCAN+SOC single point with density of states (10 atoms, 147 k-points, 1,176-point k-mesh for the density of states): 39 s on 16 vCPUs (AMD EPYC).", "Together these used 56 vCPU-minutes."]}}